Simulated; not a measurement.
{"formula": "GaNb4S8", "space_group": "F-43m", "property": "surface energy and work function", "of": {"face": "(1 1 1)", "terminations": ["Nb, with 3 S at 1.06 Å beneath it as cut", "Ga, with S at 0.61 Å beneath it as cut"]}, "method": {"name": "r²SCAN on a slab", "program": "dft", "known_error": "In our r²SCAN tests, work functions were 0.2 eV too low on average and up to 0.7 (37 faces of 16 crystals), and five elements' mean surface energies within 21% of measurement; compounds' are untested."}, "notes": ["The surface stress is rough: in our test on one face of a metal, it went from 0.8 to 1.9 N/m with the mesh and the thickness.", "The cut breaks 6.9 Nb–S (2.66 Å) and 2.3 Ga–S (2.30 Å) bonds per nm², for the two new faces together.", "The slab's two sides differ, so its energy and stress are their means, and any pair of numbers is in the order of the terminations.", "The slab is bare and stoichiometric. A learned potential (PET-OMat) chose its cut and starting positions, from which r²SCAN relaxed it, with its middle held. A reconstruction may have been missed, and no other thickness was tried."], "values": {"mean_surface_energy_J_per_m2": 0.67, "work_function_eV": [3.19, 5.42], "mean_tensile_surface_stress_averaged_over_directions_N_per_m": -0.1, "outer_atoms_move_out_from_slab_middle_A": [{"Nb": -0.35}, {"Ga": -0.94}]}, "structure": {"cell": {"a": 10.033}, "sites": [["Ga", "4a", 0, 0, 0], ["Nb", "16e", 0.3949, 0.3949, 0.3949], ["S", "16e", 0.1324, 0.1324, 0.1324], ["S", "16e", 0.6318, 0.6318, 0.6318]], "relaxed_in": "r²SCAN", "starting_structure": "a measured one from the Crystallography Open Database", "slab": {"atoms": 26, "thickness_A": 11.6, "surface_cell": {"a": 7.09, "b": 7.09, "gamma": 120.0}}}, "ground_state": {"method": "r²SCAN", "program": "dft", "energy_above_hull_meV_per_atom": 22, "magnetic_order": "none"}, "run_times": {"this_property": ["The learned potential PET-OMat, first guess at the structure, which DFT may not use (13 atoms): 9 s on 4 vCPUs (AMD EPYC).", "The learned potential PET-OMat, screening and relaxations of candidate slabs, 3 runs (at most 112 atoms): from 89 s (1 face) to 2.9 min (7 faces) on 16 vCPUs, summing to 6.2 min.", "r²SCAN relaxation in a fixed cell, 3 runs (cell with vacuum, 6 steps): from 29 s (39 atoms, 36 k-points) to 79 s (39 atoms, 24 k-points) on 16 vCPUs (AMD EPYC), summing to 2.3 min.", "r²SCAN single point, 3 runs (cell with vacuum): from 22 s (26 atoms, 64 k-points) to 60 s (39 atoms, 48 k-points) on 16 vCPUs (AMD EPYC), summing to 1.9 min.", "r²SCAN single point, 3 runs (13 atoms): from 1.9 min (768 k-points) to 3.8 min (912 k-points) on 4 vCPUs (AMD EPYC), summing to 7.7 min.", "Together these used 3.3 vCPU-hours.", "These runs were for 3 cuts of its faces together."]}}